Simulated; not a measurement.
{"material": "amorphous La₀.₉Y₀.₁O₁.₅ on 4H-SiC", "family": "amorphous insulators on GaN and silicon carbide", "design": {"channel": "4H-SiC", "host": "La", "guest": "Y", "share": 0.1, "nitrogen": 0}, "what": "one cell of amorphous La₀.₉Y₀.₁O₁.₅", "formula": "La34Y4O57", "method": "Quenched from the melt with the learned potential PET-MAD, which also gave the vibrations, and relaxed with its cell in r²SCAN (our DFT code). The gap with vibrations is from one snapshot, so its difference from the gap at rest is noisy. A gap is at Γ. It passes over one filled level for every 20 anions, and up to as many empty ones that are spread over fewer than ten atoms. The optical permittivity is from r²SCAN in VASP.", "check_against_measurements": {"summary": "Barriers for holes were compared with 18 photoemission values from three groups, mostly of simple oxides on GaN. A change of insulator within one group's values was 0.63 eV off, against 1.03 eV for predicting no change, but among the metal oxides alone it was hardly better than predicting no change. Barriers for electrons failed the same check (1.6 eV off, no better than no change), and oxynitrides, the interface's own dipole and the other properties are unchecked.", "properties": {"barrier for holes": {"bar": "missed, with an error in a change of 0.63 eV, where 0.5 was allowed and predicting no change gives 1.03", "least_change_taken_as_resolved": "0.65 eV"}}, "failed": {"barrier for electrons": "an error in a change of 1.63 eV, against a bar of 0.50 and 1.60 for predicting no change"}}, "known_limit": "Against 12 measured cases on GaN and SiC, ten of this method's conduction edges were within about 0.8 eV, as often high as low. MgO's was about 3 eV too low, and that of an oxide of Al and Ti 1.5 eV too high. So a change in the barrier for electrons between insulators was no better than predicting none.", "caveats": ["By our own rule, a cell is partly crystallised if its cations' strongest Bragg peak is over half a perfect crystal's. Glassy ones have 0.15 to 0.4 of it, and some lie between.", "The hybrid's gaps of these glasses can miss those of real films by about 2 eV either way. Silica's is 9.9 eV against a measured 8.9 (Afanas'ev and Stesmans, 2000), and MgO's barriers on GaN are 2.3 eV for holes and 0.1 for electrons, against a measured 1.2 and 2.8 (Supardan and colleagues, 2019)."], "quench_ps": 13.8, "partly_crystallised": false, "density_g_cm3": 5.812, "optical_permittivity_zz": 4.081, "gap_ev": {"r2scan": 3.677, "hse06": 4.646, "dielectric_dependent_pbe0": 5.338, "dielectric_dependent_pbe0_with_vibrations": 4.877}, "cations": {"La": {"anions_around": 6.147, "median_bond_angstrom": 2.441}, "Y": {"anions_around": 5.75, "median_bond_angstrom": 2.261}}, "largest_force_left_ev_angstrom": 0.149, "structure_from_learned_potential": {"lattice_angstrom": [[12.089, 0.0, 0.0], [0.0, 12.089, 0.0], [0.0, 0.0, 12.089]], "sites_fractional": [["O", 0.4944, 0.2347, 0.4726], ["La", 0.722, 0.8263, 0.6834], ["Y", 0.2126, 0.3179, 0.9936], ["O", 0.7422, 0.733, 0.3239], ["La", 0.1916, 0.1001, 0.7713], ["La", 0.8731, 0.4971, 0.3359], ["O", 0.0291, 0.5377, 0.2273], ["O", 0.6983, 0.214, 0.2359], ["O", 0.8197, 0.6508, 0.06], ["O", 0.8791, 0.8424, 0.5769], ["La", 0.0077, 0.8283, 0.7914], ["O", 0.7556, 0.9855, 0.3112], ["La", 0.9707, 0.3388, 0.8205], ["O", 0.2731, 0.2508, 0.6347], ["La", 0.5303, 0.2839, 0.8857], ["La", 0.906, 0.8406, 0.3778], ["La", 0.8622, 0.167, 0.3426], ["O", 0.0957, 0.2025, 0.9135], ["La", 0.2389, 0.8171, 0.9852], ["O", 0.5705, 0.3463, 0.6966], ["La", 0.3844, 0.0974, 0.0897], ["La", 0.785, 0.3252, 0.0877], ["O", 0.3533, 0.8333, 0.7926], ["O", 0.5923, 0.6675, 0.9884], ["O", 0.7184, 0.4607, 0.2153], ["O", 0.9794, 0.1007, 0.1851], ["O", 0.5191, 0.4789, 0.4916], ["O", 0.5064, 0.7357, 0.3078], ["Y", 0.6648, 0.0535, 0.1646], ["O", 0.2765, 0.9668, 0.4135], ["La", 0.3695, 0.5393, 0.0837], ["O", 0.6095, 0.9487, 0.5659], ["O", 0.8877, 0.4407, 0.9705], ["O", 0.2412, 0.2112, 0.1437], ["O", 0.3454, 0.02, 0.6469], ["O", 0.8425, 0.4752, 0.7255], ["O", 0.1165, 0.7084, 0.6767], ["O", 0.171, 0.2053, 0.3978], ["La", 0.1377, 0.3568, 0.2659], ["La", 0.4809, 0.6866, 0.818], ["La", 0.5893, 0.3562, 0.3339], ["La", 0.9785, 0.072, 0.0034], ["O", 0.8022, 0.1578, 0.5332], ["O", 0.8409, 0.9745, 0.7821], ["O", 0.332, 0.6481, 0.9347], ["La", 0.3509, 0.8492, 0.2745], ["O", 0.096, 0.704, 0.9238], ["La", 0.4021, 0.5863, 0.3913], ["La", 0.3325, 0.1309, 0.4864], ["O", 0.2805, 0.6984, 0.1696], ["O", 0.4896, 0.504, 0.237], ["O", 0.9802, 0.0257, 0.4199], ["O", 0.9733, 0.6625, 0.4274], ["O", 0.8428, 0.198, 0.9294], ["O", 0.0329, 0.1967, 0.6832], ["La", 0.6194, 0.8743, 0.382], ["La", 0.6443, 0.6297, 0.1867], ["O", 0.0759, 0.8414, 0.2819], ["O", 0.9295, 0.3284, 0.249], ["O", 0.0922, 0.4572, 0.6833], ["La", 0.1259, 0.0321, 0.2864], ["O", 0.6093, 0.8846, 0.8422], ["O", 0.836, 0.7349, 0.8283], ["O", 0.9757, 0.437, 0.4842], ["Y", 0.7208, 0.0682, 0.8835], ["La", 0.0133, 0.5672, 0.0418], ["La", 0.4034, 0.3933, 0.619], ["O", 0.6441, 0.6406, 0.7092], ["Y", 0.4587, 0.9856, 0.7848], ["O", 0.7338, 0.394, 0.443], ["O", 0.1078, 0.4451, 0.9111], ["O", 0.109, 0.9564, 0.6686], ["La", 0.7488, 0.549, 0.8865], ["O", 0.5107, 0.9821, 0.2307], ["La", 0.9346, 0.0405, 0.6101], ["O", 0.2069, 0.451, 0.1152], ["La", 0.2512, 0.8485, 0.5946], ["O", 0.3752, 0.3735, 0.9483], ["O", 0.2376, 0.4767, 0.3868], ["O", 0.5884, 0.1206, 0.7705], ["O", 0.2876, 0.7353, 0.4375], ["La", 0.1024, 0.3175, 0.5513], ["La", 0.9738, 0.5872, 0.6051], ["La", 0.2018, 0.5738, 0.7969], ["La", 0.1368, 0.661, 0.3232], ["O", 0.2729, 0.9534, 0.1288], ["La", 0.7433, 0.8031, 0.9787], ["O", 0.104, 0.949, 0.9107], ["O", 0.3584, 0.0869, 0.8989], ["O", 0.78, 0.9825, 0.0377], ["O", 0.5864, 0.1369, 0.0164], ["La", 0.6266, 0.1487, 0.5849], ["O", 0.6513, 0.4013, 0.9646], ["La", 0.6842, 0.4731, 0.6067], ["O", 0.3741, 0.5579, 0.7054]]}, "structure_after_r2scan": {"lattice_angstrom": [[11.932, 0.078, 0.836], [0.078, 11.91, -0.287], [0.836, -0.287, 12.109]], "sites_fractional": [["O", 0.546, 0.1294, 0.3661], ["La", 0.7487, 0.8134, 0.6975], ["Y", 0.2137, 0.349, 0.9675], ["O", 0.7281, 0.7336, 0.3781], ["La", 0.2046, 0.1153, 0.7584], ["La", 0.8783, 0.4757, 0.3572], ["O", 0.0069, 0.4811, 0.1976], ["O", 0.7562, 0.2083, 0.2143], ["O", 0.7708, 0.6647, 0.0869], ["O", 0.9138, 0.8176, 0.5665], ["La", 0.0038, 0.8436, 0.8237], ["O", 0.7589, 0.9841, 0.3286], ["La", 0.9526, 0.3307, 0.8271], ["O", 0.2695, 0.2435, 0.6183], ["La", 0.5338, 0.2977, 0.8554], ["La", 0.9088, 0.8317, 0.3619], ["La", 0.8728, 0.1632, 0.3536], ["O", 0.0935, 0.2201, 0.9115], ["La", 0.2213, 0.8219, 0.0136], ["O", 0.5507, 0.3338, 0.6687], ["La", 0.3957, 0.0954, 0.0336], ["La", 0.7264, 0.3253, 0.0718], ["O", 0.3673, 0.885, 0.8554], ["O", 0.5527, 0.674, 0.9722], ["O", 0.7194, 0.4607, 0.2507], ["O", 0.0316, 0.1438, 0.1993], ["O", 0.4333, 0.388, 0.466], ["O", 0.4739, 0.7398, 0.3938], ["Y", 0.665, 0.0529, 0.2], ["O", 0.2893, 0.9582, 0.4049], ["La", 0.4098, 0.5459, 0.06], ["O", 0.6166, 0.9302, 0.6096], ["O", 0.8492, 0.4479, 0.9768], ["O", 0.274, 0.2321, 0.0892], ["O", 0.3745, 0.0103, 0.6216], ["O", 0.754, 0.3959, 0.7791], ["O", 0.124, 0.732, 0.6931], ["O", 0.2106, 0.1975, 0.376], ["La", 0.151, 0.3282, 0.243], ["La", 0.4683, 0.7128, 0.8079], ["La", 0.5818, 0.3343, 0.3352], ["La", 0.9754, 0.0981, 0.0298], ["O", 0.8187, 0.1451, 0.5508], ["O", 0.8569, 0.9724, 0.7739], ["O", 0.3199, 0.6558, 0.9228], ["La", 0.3867, 0.8373, 0.2603], ["O", 0.0759, 0.7106, 0.9424], ["La", 0.359, 0.5669, 0.4215], ["La", 0.3571, 0.132, 0.4647], ["O", 0.3123, 0.7039, 0.1586], ["O", 0.4756, 0.5213, 0.2533], ["O", 0.9895, 0.0086, 0.4083], ["O", 0.9754, 0.6483, 0.3746], ["O", 0.84, 0.2051, 0.9377], ["O", 0.0344, 0.2053, 0.6763], ["La", 0.6068, 0.8806, 0.4258], ["La", 0.6387, 0.6352, 0.2444], ["O", 0.081, 0.826, 0.2212], ["O", 0.9867, 0.3177, 0.3825], ["O", 0.1469, 0.4792, 0.6403], ["La", 0.1488, 0.0183, 0.2815], ["O", 0.6181, 0.9075, 0.8562], ["O", 0.8249, 0.7387, 0.8528], ["O", 0.9003, 0.4961, 0.5545], ["Y", 0.7268, 0.0672, 0.8887], ["La", 0.9615, 0.5771, 0.0461], ["La", 0.3697, 0.4063, 0.6563], ["O", 0.6543, 0.6303, 0.7237], ["Y", 0.4852, 0.9962, 0.7567], ["O", 0.7099, 0.3273, 0.4544], ["O", 0.0825, 0.4591, 0.907], ["O", 0.1245, 0.9647, 0.6746], ["La", 0.7171, 0.5624, 0.8981], ["O", 0.5786, 0.8814, 0.1981], ["La", 0.9585, 0.0325, 0.6062], ["O", 0.2324, 0.4685, 0.1089], ["La", 0.2613, 0.8465, 0.5745], ["O", 0.3601, 0.4044, 0.8607], ["O", 0.1863, 0.4774, 0.378], ["O", 0.6204, 0.1321, 0.7676], ["O", 0.2136, 0.7127, 0.4361], ["La", 0.1044, 0.3254, 0.5315], ["La", 0.041, 0.6331, 0.5496], ["La", 0.1902, 0.5925, 0.7995], ["La", 0.1452, 0.6283, 0.2558], ["O", 0.3045, 0.9583, 0.1368], ["La", 0.6892, 0.8198, 0.0129], ["O", 0.0949, 0.962, 0.9421], ["O", 0.3843, 0.1432, 0.8527], ["O", 0.7843, 0.9889, 0.0426], ["O", 0.5913, 0.1528, 0.0395], ["La", 0.6414, 0.1644, 0.574], ["O", 0.5846, 0.4268, 0.9945], ["La", 0.7148, 0.4592, 0.6202], ["O", 0.3712, 0.6098, 0.6614]]}, "run_times": ["r²SCAN and HSE06 on the channel's crystal in our DFT code (8 atoms): 8 s on 16 vCPUs (Intel Xeon).", "melt, quench and vibrations of the glass with PET-MAD, 6 runs (95 atoms): 1,788 to 1,852 s each on 4 vCPUs (AMD EPYC).", "r²SCAN relaxation of the glass in our DFT code, 6 runs (95 atoms): 297 to 774 s each on 16 vCPUs (AMD EPYC, Intel Xeon).", "levels of the glass in our DFT code, once with HSE06 and twice with dielectric-dependent PBE0, 6 runs (95 atoms): 332 to 578 s each on 16 vCPUs (AMD EPYC, Intel Xeon).", "melt and quench of the insulator on the channel with PET-MAD, 10 runs (265 atoms): 1,187 to 1,265 s each on 16 vCPUs (AMD EPYC).", "r²SCAN relaxation of the stack in our DFT code, 10 runs (361 atoms): 265 to 736 s each on 16 vCPUs (AMD EPYC, Intel Xeon)."]}